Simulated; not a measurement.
{"formula": "Ti6Ir5Ge", "space_group": "C2/m", "property": "electric field gradients and quadrupole couplings", "method": {"name": "r²SCAN", "program": "dft", "known_error": "These runs use the DFT code's usual PAW data, as the ground state did."}, "notes": ["The gradients are for atoms at rest. Vzz is the tensor's principal value of largest size. A coupling is the size of eQVzz/h, for the isotope's tabulated quadrupole moment Q (Stone, IAEA, INDC(NDS)-0833, 2021). A site's number counts its element's sites in the structure's order.", "Spin–orbit coupling is left out, which can move the gradients at and beside Ir. In our tests it moved some heavy elements' by next to nothing, and Bi's in Bi₂Se₃ by over half.", "The gradients are those of the magnetic state, whose order, uneven filling of the orbitals or slight distortion can give a site a gradient or an asymmetry that the structure's symmetry forbids. Where it makes a site's atoms differ, the largest is given. An NQR line leaves out the hyperfine field of that order, which would split it.", "The remaining notes are on the crystal's structure and ground state.", "r²SCAN can give a metal moments that are too large, or that the real one lacks, and can choose the wrong order."], "caution": "Some of these results are doubtful; see the notes after them.", "values": {"sites": {"Ti1": {"Vzz_1e21_V_per_m2": -1.9, "asymmetry": 0.63, "isotope": "49Ti", "quadrupole_coupling_size_MHz": 11.4, "highest_NQR_line_MHz": 2.33}, "Ti2": {"Vzz_1e21_V_per_m2": 1.59, "asymmetry": 0.87, "isotope": "49Ti", "quadrupole_coupling_size_MHz": 9.48, "highest_NQR_line_MHz": 1.86}, "Ir1": {"Vzz_1e21_V_per_m2": 9.24, "asymmetry": 0.99, "isotope": "191Ir", "quadrupole_coupling_size_MHz": 182, "highest_NQR_line_MHz": 105}, "Ir2": {"Vzz_1e21_V_per_m2": 1.27, "asymmetry": 0.34, "Vzz_axis": "along c", "isotope": "191Ir", "quadrupole_coupling_size_MHz": 25.1, "highest_NQR_line_MHz": 12.8}, "Ir3": {"Vzz_1e21_V_per_m2": 10.0, "asymmetry": 0.86, "Vzz_axis": "towards a neighbouring Ge", "isotope": "191Ir", "quadrupole_coupling_size_MHz": 198, "highest_NQR_line_MHz": 111}, "Ge": {"Vzz_1e21_V_per_m2": -12.3, "asymmetry": 0.15, "isotope": "73Ge", "quadrupole_coupling_size_MHz": 58.3, "highest_NQR_line_MHz": 9.7}}}, "structure": {"cell": {"a": 13.607, "b": 5.862, "c": 4.543, "beta": 98.12}, "sites": [["Ti", "4g", 0, 0.2509, 0], ["Ti", "8j", 0.1629, 0.2483, 0.7055], ["Ir", "2c", 0, 0, 0.5], ["Ir", "4i", 0.1733, 0, 0.2091], ["Ir", "4i", 0.3246, 0, 0.7778], ["Ge", "2d", 0, 0.5, 0.5]], "relaxed_in": "r²SCAN", "starting_structure": "a calculated one from the Alexandria database"}, "ground_state": {"method": "r²SCAN", "program": "dft", "energy_above_hull_meV_per_atom": 50, "magnetic_order": "antiferromagnetic"}, "notes_on_the_results": {"notes": ["At Ir2, a coarser mesh of k-points changes the gradient by 10%.", "By Löwdin's projections in the DFT code, Ir1's d orbitals hold 8.02 electrons, and dxy + dx²−y² − (dxz + dyz)/2 − dz² is +0.01, with z along the axis of Vzz; Ir2's d orbitals hold 7.98 electrons, and dxy + dx²−y² − (dxz + dyz)/2 − dz² is −0.02, with z along the axis of Vzz; Ir3's d orbitals hold 7.98 electrons, and dxy + dx²−y² − (dxz + dyz)/2 − dz² is +0.01, with z along the axis of Vzz. These counts move charge from anions to cations, so they compare only between sites with like neighbours, and to about 0.03 electron. A positive imbalance makes Vzz more positive, but uneven p orbitals, which aren't counted, often outweigh it.", "The gradient at Ir1, Ir2 and Ir3 is less sure than the known error says.", "At Ti1, Ti2 and Ge, a coarser mesh of k-points may change the gradient by up to a quarter, or by 0.04 × 10²¹ V/m² where it is small.", "Where the asymmetry is near 1, Vzz's sign and axis say little."]}, "run_times": {"this_property": ["r²SCAN single point with electric field gradients (24 atoms, 560 k-points, spin-polarised): 16 min on 60 vCPUs (Intel Xeon).", "r²SCAN single point with electric field gradients on a coarser k-mesh as a check (24 atoms, 288 k-points, spin-polarised): 8.8 min on 16 vCPUs (Intel Xeon).", "r²SCAN single point (24 atoms, 288 k-points, spin-polarised): 3.0 min on 16 vCPUs (AMD EPYC).", "Together these used 20 vCPU-hours."]}}